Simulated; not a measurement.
{"formula": "Cs2SeCl2F4", "space_group": "I4/mmm", "property": "spin–orbit splittings at the band edges", "method": {"name": "r²SCAN with spin–orbit coupling", "program": "dft", "known_error": "In our tests on 11 semiconductors with no atom heavier than tellurium, r²SCAN's split-off energies were typically 5% under the measured ones (in Carrier and Wei, arXiv:cond-mat/0403409), while its gaps are usually too narrow, and its spin splittings have had only one test against measurement (Sakano et al., arXiv:1205.3005)."}, "notes": ["The bands, and so the gap, were made self-consistent with spin–orbit coupling, with no atom moved.", "The crystal has an inversion, which with time reversal keeps every level twofold, so no band's spins are split.", "Coordinates of k are in the reciprocal axes of the conventional cell.", "The remaining notes are on the crystal's structure and ground state.", "The gap of a halide in r²SCAN+rVV10 is typically 25 to 35% too narrow, by our tests."], "values": {"r²SCAN_gap_without_the_coupling_eV": 2.82, "r²SCAN_gap_with_the_coupling_eV": 2.8, "valence_top_at": "near k = (0.19, 0.04, 0.56)", "conduction_bottom_at": "zone-boundary point k = (0.5, 0, 0.5)", "valence_spin_splitting_meV": 0, "valence_spin_splitting_coefficient_α_eV_Å": 0, "conduction_spin_splitting_meV": 0, "conduction_spin_splitting_coefficient_α_eV_Å": 0}, "structure": {"cell": {"a": 6.972, "c": 8.303}, "sites": [["Cs", "4d", 0, 0.5, 0.25], ["Se", "2a", 0, 0, 0], ["Cl", "4e", 0, 0, 0.2942], ["F", "8h", 0.1964, 0.1964, 0]], "relaxed_in": "r²SCAN+rVV10", "starting_structure": "a calculated one from the Alexandria database"}, "ground_state": {"method": "r²SCAN+rVV10", "program": "dft", "energy_above_hull_meV_per_atom": 36, "magnetic_order": "none"}, "notes_on_the_results": {"notes": ["Without the coupling, neither edge is a threefold level that lies clear of the other bands, so no split-off energy is given."]}, "run_times": {"this_property": ["r²SCAN single point, 2 runs (9 atoms): 7 s (75 k-points) and 9 s (192 k-points) on 4 vCPUs (Intel Xeon).", "r²SCAN single point with band energies, 4 runs (9 atoms, 75 k-points): from 7 s (bands at 33 k-points) to 13 s (bands at 60 k-points) on 4 vCPUs (Intel Xeon), summing to 37 s.", "r²SCAN+SOC single point with band energies (9 atoms, 75 k-points, with a search for the band edges over many further k-points): 33 min on 16 vCPUs (Intel Xeon).", "Together these used 8.9 vCPU-hours."]}}